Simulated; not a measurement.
{"formula": "(NO2)BiF6", "space_group": "Cmmm", "property": "relaxed structure and formation energy", "method": {"name": "r²SCAN+rVV10", "program": "dft", "known_error": "On crystals of molecules or chains in our tests, it missed measured formation enthalpies by 0.07 eV per atom and volumes by 3% on average; but in 131 F-rich crystals, r²SCAN+rVV10, mostly without a U, made every volume smaller than the measured one, by 6% on average. Its competing phases and elements may have used any of our builds. Put on one zero, their energies agreed within 0.13 meV per atom in nine of ten, but about one magnetic run in fifty ended in another state."}, "notes": ["The values with spin–orbit coupling rest on a further run, with no atom moved. All the others leave it out. In our tests on four compounds of Pb, formation energies lay 0.12 eV per atom below measured enthalpies on average without the coupling, and 0.03 below with it.", "The hull is built from a list of measured and predicted phases of these elements, in the same method. Most of those were relaxed by a learned potential and then loosely by DFT, which in a few left the potential's cell as it was.", "Without spin–orbit coupling, which lowers free atoms of Tl, Pb, Bi and Po, the cohesive energy is too high.", "The cohesive energy is relative to free atoms, and not to free molecules.", "A label such as F1 counts that element's sites, in the structure's order.", "Our list of phases has no other structure of this formula, so none was compared.", "In a crystal of molecules, the gap in r²SCAN+rVV10 was typically 35 to 45% narrower than by G₀W₀ in our tests."], "structure": {"cell": {"a": 6.905, "b": 6.881, "c": 5.709}, "sites": [["Bi", "2a", 0, 0, 0], ["N", "2c", 0.5, 0, 0.5], ["O", "4j", 0, 0.338, 0.5], ["F", "4i", 0, 0.2892, 0], ["F", "8o", 0.1992, 0, 0.2559]], "relaxed_in": "r²SCAN+rVV10", "before_relaxation": {"source": "a calculated one, made by putting other elements into a structure from the Materials Project or the Crystallography Open Database and relaxing it with the learned potential PET-OMat", "space_group": "Cmmm", "cell": {"a": 7.185, "b": 7.962, "c": 5.816}, "sites": [["Bi", "2a", 0, 0, 0], ["N", "2c", 0.5, 0, 0.5], ["O", "4j", 0, 0.357, 0.5], ["F", "4i", 0, 0.2562, 0], ["F", "8o", 0.1992, 0, 0.2522]]}}, "values": {"formation_energy_eV_per_atom": -1.487, "energy_above_hull_meV_per_atom": 0, "cohesive_energy_eV_per_atom": 3.32, "band_gap_eV": 3.6, "gap_is_direct": false, "least_direct_gap_eV": 3.7, "density_g_per_cm3": 4.52, "volume_Å3_per_atom": 13.56, "magnetic_order": "none", "formation_energy_with_spin_orbit_eV_per_atom": -1.435, "band_gap_with_spin_orbit_eV": 3.64, "least_direct_gap_with_spin_orbit_eV": 3.73, "dimensions_of_bonding": 0, "is_polar": false, "nearest_neighbours_Å": {"N–O": 1.11, "Bi–F": 1.99}, "neighbours": {"Bi": "6 F (2 at 1.99 and 4 at 2.01 Å) [BiF₆ octahedron, angles 87 to 93°]", "N": "2 O at 1.11 Å (180° apart)", "O": "1 N at 1.11 Å", "F1": "1 Bi at 1.99 Å", "F2": "1 Bi at 2.01 Å"}, "lowest_mixture_of_other_formulas": [{"formula": "BiF5", "space_group": "I4/m", "share_of_atoms": 0.6, "formation_energy_eV_per_atom": -1.98, "structure_is_from": "the Materials Project"}, {"formula": "NO2F", "space_group": "Cc", "share_of_atoms": 0.4, "formation_energy_eV_per_atom": -0.532, "structure_is_by_analogy": true}], "energy_above_that_mixture_meV_per_atom": -86}, "notes_on_the_results": {"notes": ["DFT reaches this structure both by itself and after a learned potential has taken the relaxation's first steps. No distortion of lower symmetry was looked for, except any that an order of spins or orbitals brings, so the crystal may be unstable against one.", "The strongest bonds, judged by their lengths, form separate BiF₆ and NO₂ groups, and the shortest contact between those is N–F at 2.50 Å.", "The formation energy is relative to rhombohedral Bi, N₂ molecules, O₂ molecules and F₂ molecules.", "The relaxed crystal is itself among the listed phases, one from our own calculations.", "No moments survive from a start with parallel spins.", "The band gap is indirect, from the zone-boundary point k = (0.5, 0.5, 0) to Γ. The least direct gap lies at Γ. Here k is in the reciprocal axes of the conventional cell."]}, "run_times": {"relaxation_and_ground_state": ["r²SCAN+rVV10 single point, 3 runs (10 atoms): from 6 s (48 k-points) to 11 s (60 k-points, spin-polarised) on 4 vCPUs (Intel Xeon), summing to 27 s.", "r²SCAN+rVV10 relaxation, 3 runs (10 atoms): from 12 s (48 k-points, 6 steps) to 16 s (72 k-points, 8 steps) on 4 vCPUs (Intel Xeon), summing to 42 s.", "r²SCAN+rVV10 relaxation (10 atoms, 288 k-points, 2 steps): 8 s on 16 vCPUs (Intel Xeon).", "r²SCAN+rVV10 single point with band energies, 2 runs (10 atoms, 64 k-points): 6 s (bands at 9 k-points) and 14 s (bands at 91 k-points) on 4 vCPUs (Intel Xeon).", "r²SCAN+rVV10+SOC single point with band energies (10 atoms, 48 k-points, bands at 12 k-points): 5 s on 16 vCPUs (Intel Xeon).", "Together these used 9.4 vCPU-minutes."]}}